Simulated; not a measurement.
{"formula": "C9H7BrCuN3O2", "space_group": "P-1", "property": "orbital make-up of the electronic states", "method": {"name": "r²SCAN+rVV10, with Löwdin's projections of the states", "program": "our DFT code", "known_error": "In our tests on 61 crystals, our DFT code and VASP agreed within 0.05 eV on a centre and 1 point on a share nine times in ten, but another choice of orbitals often changes a share by 10 to 60% of itself, and typically moves a centre by 0.1 eV, or by 0.3 for an early metal's d and 0.7 for a metal's p."}, "notes": ["Our DFT code projects the states on free atoms' orbitals, made orthogonal by Löwdin's method, and our own script averages over energy, so counts and shares are approximate.", "A shell's centre is the mean energy of the middle 80% of its filled states, over all its element's atoms, and its marks are the means around their 10% and 90% points. Its count includes its share of the bonds, so a formally empty shell has one too.", "Energies are from the valence-band top, and states are counted down to −12 eV. A shell may have gaps between its marks, so its centre is a mean and needn't be a level. Weight in a distant band can pull a mark far out, and the centre too.", "The shares of the highest filled and the lowest empty state are means over any states that are degenerate with them. Those within 0.3 eV can differ, since a flatter band nearby can outweigh that state.", "The rest of the states lies in shells that aren't named, such as most elements' outer s, or in no orbital, as between the atoms. Most metals' empty p shells aren't projected on, so their neighbours' counts and shares take in part of that weight.", "These states are calculated without spin–orbit coupling, which would split Br 4p.", "The remaining notes are on the crystal's structure and ground state.", "r²SCAN binds monovalent Cu in halides too weakly against divalent Cu and the metal, by 0.3 to 0.5 eV for each Cu atom in our tests against measurement. So it makes the real CuCl, CuBr and CuI unstable, and halides with less Cu too stable.", "r²SCAN+rVV10 puts Cu's and Ag's filled d levels too high, so such a compound's gap is typically 0.6 to 1.1 eV too narrow, and can close."], "caution": "Some of these results are doubtful; see the notes after them.", "structure": {"cell": {"a": 3.817, "b": 6.545, "c": 18.877, "alpha": 93.52, "beta": 91.83, "gamma": 96.35}, "sites": [["Cu", "2i", 0.1232, 0.198, 0.0222], ["C", "2i", -0.0036, 0.9107, 0.8284], ["C", "2i", 0.1529, 0.6196, 0.8501], ["C", "2i", 0.2036, 0.8342, 0.4307], ["C", "2i", 0.474, 0.3469, 0.746], ["C", "2i", 0.3789, 0.5392, 0.7302], ["C", "2i", 0.442, 0.5116, 0.3894], ["C", "2i", 0.3482, 0.7053, 0.3745], ["C", "2i", 0.6106, 0.2255, 0.6935], ["C", "2i", 0.4215, 0.6113, 0.6627], ["O", "2i", 0.1733, 0.78, 0.492], ["O", "2i", 0.1117, 0.0097, 0.4103], ["N", "2i", -0.0023, 0.2254, 0.1198], ["N", "2i", 0.1303, 0.8487, 0.7688], ["N", "2i", 0.2309, 0.6619, 0.783], ["H", "2i", 0.1113, 0.9444, 0.1639], ["H", "2i", 0.2106, 0.4835, 0.8757], ["H", "2i", 0.0076, 0.0892, 0.4509], ["H", "2i", 0.4416, 0.2914, 0.7986], ["H", "2i", 0.4072, 0.4571, 0.442], ["H", "2i", 0.6843, 0.0757, 0.7049], ["H", "2i", 0.345, 0.7605, 0.6516], ["Br", "2i", 0.4027, 0.7583, 0.053]], "relaxed_in": "r²SCAN+rVV10", "starting_structure": "a measured one from the Crystallography Open Database"}, "values": {"filled_shells": {"Cu 3d": {"electrons_per_atom": 9.8, "centre_eV": -1.12, "lower_mark_eV": -2.9, "upper_mark_eV": -0.4}, "C 2p": {"electrons_per_atom": 2.5, "centre_eV": -6.53, "lower_mark_eV": -10.5, "upper_mark_eV": -2.7}, "O 2p": {"electrons_per_atom": 4.4, "centre_eV": -5.7, "lower_mark_eV": -9.4, "upper_mark_eV": -3.1}, "N 2p": {"electrons_per_atom": 3.0, "centre_eV": -6.17, "lower_mark_eV": -10.1, "upper_mark_eV": -3.4}, "H 1s": {"electrons_per_atom": 0.6, "centre_eV": -7.8, "lower_mark_eV": -11.2, "upper_mark_eV": -5.0}, "Br 4p": {"electrons_per_atom": 5.6, "centre_eV": -3.49, "lower_mark_eV": -4.7, "upper_mark_eV": -1.0}}, "shares_within_0.3_eV_of_the_valence_band_top_percent": {"Cu 3d": 68, "Br 4p": 21, "N 2p": 4, "C 2p": 2, "the rest": 5}, "shares_within_0.3_eV_of_the_conduction_band_bottom_percent": {"C 2p": 74, "O 2p": 11, "N 2p": 10, "Cu 3d": 1, "the rest": 4}, "shares_of_the_highest_filled_state_percent": {"Cu 3d": 62, "Br 4p": 28, "N 2p": 3, "C 2p": 3, "the rest": 4}, "shares_of_the_lowest_empty_state_percent": {"C 2p": 74, "O 2p": 13, "N 2p": 7, "Cu 3d": 1, "the rest": 4}}, "ground_state": {"method": "r²SCAN+rVV10", "program": "our DFT code", "energy_above_hull_meV_per_atom": 228, "magnetic_order": "none"}, "notes_on_the_results": {"notes": ["What a shell has below the lowest energy that is counted, as in the 2s bands of N, O and F, is left out, so its count can be short. That limit may run through a band here, so the marks and centres of C 2p, N 2p and H 1s may depend on it.", "The remaining notes are on the crystal's structure and ground state.", "The crystal's relaxation moved far from the starting structure.", "Its volume ends 10% smaller and its cell's b ends 13% shorter than in the measured structure from which it began. The calculation leaves out thermal and zero-point expansion."]}, "run_times": {"this_property": ["Our DFT code, r²SCAN+rVV10 single point with density of states (46 atoms, 84 k-points, 405-point k-mesh for the density of states): 1.9 min on 16 vCPUs (AMD EPYC)."]}}